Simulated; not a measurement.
{"formula": "C2H3ClCuN", "space_group": "Pnma", "property": "infrared spectrum", "method": {"name": "r²SCAN+rVV10, from the harmonic vibrations at Γ and the Born charges, with the response to a field in r²SCAN", "program": "dft", "known_error": "In our tests of r²SCAN on 200 measured infrared and Raman lines of 41 crystals, half of the frequencies were within 1.6% and nine in ten within 7%, soft ones worst, but no intensity was compared with a measurement."}, "notes": ["By symmetry, the optical modes are 15Ag + 9B1g + 15B2g + 9B3g, seen in Raman spectra alone; 14B1u + 8B2u + 14B3u, seen in infrared spectra alone; and 9Au, seen in neither.", "Only a few kinds of bond are examined in naming a mode's motion, so it may also stretch others.", "The lines are at their harmonic, transverse frequencies, and a negative one is imaginary. Stability away from Γ wasn't calculated. Intensities are areas, averaged over directions and for a mole of the formula as it's written. A relative one has the largest as 100, and is null where symmetry forbids the line. Brackets give the direction of the field that is absorbed. Only the main shares of the kinetic energy are given.", "Harmonic stretches of bonds to H lie several per cent above the real ones.", "The remaining notes are on the crystal's structure and ground state.", "r²SCAN binds monovalent Cu in halides too weakly against divalent Cu and the metal, by 0.3 to 0.5 eV for each Cu atom in our tests against measurement. So it makes the real CuCl, CuBr and CuI unstable, and halides with less Cu too stable.", "r²SCAN+rVV10 puts Cu's and Ag's filled d levels too high, so such a compound's gap is typically 0.6 to 1.1 eV too narrow, and can close."], "structure": {"cell": {"a": 8.479, "b": 3.805, "c": 11.948}, "sites": [["Cu", "4c", 0.1189, 0.25, 0.0618], ["C", "4c", 0.1307, 0.25, 0.3564], ["C", "4c", 0.4653, 0.25, 0.1171], ["N", "4c", 0.3329, 0.25, 0.094], ["H", "4c", 0.2009, 0.25, 0.4331], ["H", "8d", 0.1606, 0.0195, 0.3067], ["Cl", "4c", 0.0231, 0.25, 0.874]], "relaxed_in": "r²SCAN+rVV10", "starting_structure": "a measured one from the Crystallography Open Database"}, "values": {"infrared_active_lines": 36, "strongest_line_cm-1": null, "as_calculated_for_the_unstable_structure": {"strongest_line_cm-1": 132, "its_intensity_km_per_mol": 82.2, "total_intensity_km_per_mol": 455, "highest_polar_longitudinal_frequency_cm-1": 3123, "lines": [{"frequency_cm-1": -160, "symmetry": "B2u (∥ b)", "relative_intensity": 1, "raman_active": false, "kinetic_energy": "H 96%", "motion": "turns C₂H₃N groups"}, {"frequency_cm-1": -160, "symmetry": "Au", "relative_intensity": null, "raman_active": false, "kinetic_energy": "H 97%", "motion": "turns C₂H₃N groups"}, {"frequency_cm-1": -159, "symmetry": "B1g", "relative_intensity": null, "raman_active": true, "kinetic_energy": "H 95%", "motion": "turns C₂H₃N groups"}, {"frequency_cm-1": -159, "symmetry": "B3g", "relative_intensity": null, "raman_active": true, "kinetic_energy": "H 95%", "motion": "turns C₂H₃N groups"}, {"frequency_cm-1": 27, "symmetry": "Au", "relative_intensity": null, "raman_active": false, "kinetic_energy": "Cu 66%, Cl 23%"}, {"frequency_cm-1": 29, "symmetry": "B1u (∥ c)", "relative_intensity": 0, "raman_active": false, "kinetic_energy": "Cu 48%, Cl 24%, C 16%"}, {"frequency_cm-1": 34, "symmetry": "B3g", "relative_intensity": null, "raman_active": true, "kinetic_energy": "Cu 71%, Cl 17%"}, {"frequency_cm-1": 38, "symmetry": "B1g", "relative_intensity": null, "raman_active": true, "kinetic_energy": "Cu 75%, Cl 17%"}, {"frequency_cm-1": 45, "symmetry": "Ag", "relative_intensity": null, "raman_active": true, "kinetic_energy": "Cu 61%, Cl 20%"}, {"frequency_cm-1": 49, "symmetry": "B3u (∥ a)", "relative_intensity": 0, "raman_active": false, "kinetic_energy": "Cu 67%, Cl 28%"}, {"frequency_cm-1": 49, "symmetry": "B2g", "relative_intensity": null, "raman_active": true, "kinetic_energy": "Cu 59%, Cl 21%"}, {"frequency_cm-1": 60, "symmetry": "B2g", "relative_intensity": null, "raman_active": true, "kinetic_energy": "Cu 80%"}, {"frequency_cm-1": 62, "symmetry": "Ag", "relative_intensity": null, "raman_active": true, "kinetic_energy": "Cu 80%"}, {"frequency_cm-1": 67, "symmetry": "B2u (∥ b)", "relative_intensity": 8, "raman_active": false, "kinetic_energy": "Cu 42%, C 39%"}, {"frequency_cm-1": 73, "symmetry": "Au", "relative_intensity": null, "raman_active": false, "kinetic_energy": "C 56%, N 18%, Cu 15%", "motion": "shifts C₂H₃N groups"}, {"frequency_cm-1": 101, "symmetry": "B1g", "relative_intensity": null, "raman_active": true, "kinetic_energy": "C 66%, H 19%", "motion": "shifts C₂H₃N groups"}, {"frequency_cm-1": 107, "symmetry": "B3g", "relative_intensity": null, "raman_active": true, "kinetic_energy": "C 65%, H 28%", "motion": "turns C₂H₃N groups"}, {"frequency_cm-1": 107, "symmetry": "B3u (∥ a)", "relative_intensity": 0, "raman_active": false, "kinetic_energy": "C 64%, N 28%", "motion": "shifts C₂H₃N groups"}, {"frequency_cm-1": 111, "symmetry": "Ag", "relative_intensity": null, "raman_active": true, "kinetic_energy": "C 36%, N 29%, Cl 24%", "motion": "shifts C₂H₃N groups"}, {"frequency_cm-1": 112, "symmetry": "B3g", "relative_intensity": null, "raman_active": true, "kinetic_energy": "N 48%, C 26%"}, {"frequency_cm-1": 114, "symmetry": "B1g", "relative_intensity": null, "raman_active": true, "kinetic_energy": "N 42%, C 25%, Cu 15%", "motion": "turns C₂H₃N groups"}, {"frequency_cm-1": 117, "symmetry": "B1u (∥ c)", "relative_intensity": 0, "raman_active": false, "kinetic_energy": "C 44%, Cu 31%, N 20%", "motion": "shifts C₂H₃N groups"}, {"frequency_cm-1": 117, "symmetry": "B2g", "relative_intensity": null, "raman_active": true, "kinetic_energy": "N 40%, Cl 23%, C 20%"}, {"frequency_cm-1": 119, "symmetry": "Au", "relative_intensity": null, "raman_active": false, "kinetic_energy": "Cl 32%, C 25%"}, {"frequency_cm-1": 132, "symmetry": "B2u (∥ b)", "relative_intensity": 100, "raman_active": false, "kinetic_energy": "C 30%, Cl 26%, H 20%", "motion": "turns C₂H₃N groups"}, {"frequency_cm-1": 149, "symmetry": "B2g", "relative_intensity": null, "raman_active": true, "kinetic_energy": "C 63%, Cl 21%"}, {"frequency_cm-1": 160, "symmetry": "B1u (∥ c)", "relative_intensity": 58, "raman_active": false, "kinetic_energy": "Cl 68%, Cu 23%"}, {"frequency_cm-1": 167, "symmetry": "Ag", "relative_intensity": null, "raman_active": true, "kinetic_energy": "C 53%, H 23%, N 17%", "motion": "turns C₂H₃N groups"}, {"frequency_cm-1": 169, "symmetry": "B2u (∥ b)", "relative_intensity": 9, "raman_active": false, "kinetic_energy": "Cl 47%, N 27%, C 15%"}, {"frequency_cm-1": 170, "symmetry": "B3u (∥ a)", "relative_intensity": 5, "raman_active": false, "kinetic_energy": "Cl 70%, Cu 29%"}, {"frequency_cm-1": 174, "symmetry": "Au", "relative_intensity": null, "raman_active": false, "kinetic_energy": "Cl 44%, N 26%, C 16%"}, {"frequency_cm-1": 182, "symmetry": "Ag", "relative_intensity": null, "raman_active": true, "kinetic_energy": "Cl 60%, N 19%"}, {"frequency_cm-1": 183, "symmetry": "B1u (∥ c)", "relative_intensity": 0, "raman_active": false, "kinetic_energy": "Cl 66%, Cu 17%"}, {"frequency_cm-1": 186, "symmetry": "B3u (∥ a)", "relative_intensity": 13, "raman_active": false, "kinetic_energy": "Cl 64%, Cu 21%"}, {"frequency_cm-1": 194, "symmetry": "B3g", "relative_intensity": null, "raman_active": true, "kinetic_energy": "Cl 74%"}, {"frequency_cm-1": 195, "symmetry": "B1g", "relative_intensity": null, "raman_active": true, "kinetic_energy": "Cl 72%"}, {"frequency_cm-1": 196, "symmetry": "B2g", "relative_intensity": null, "raman_active": true, "kinetic_energy": "Cl 48%, N 21%, C 17%"}, {"frequency_cm-1": 200, "symmetry": "B1u (∥ c)", "relative_intensity": 27, "raman_active": false, "kinetic_energy": "N 33%, C 32%, H 17%", "motion": "turns C₂H₃N groups"}, {"frequency_cm-1": 205, "symmetry": "B3u (∥ a)", "relative_intensity": 13, "raman_active": false, "kinetic_energy": "C 34%, N 33%, H 19%", "motion": "turns C₂H₃N groups"}, {"frequency_cm-1": 230, "symmetry": "Ag", "relative_intensity": null, "raman_active": true, "kinetic_energy": "Cl 85%"}, {"frequency_cm-1": 237, "symmetry": "B2g", "relative_intensity": null, "raman_active": true, "kinetic_energy": "Cl 78%"}, {"frequency_cm-1": 323, "symmetry": "B3u (∥ a)", "relative_intensity": 7, "raman_active": false, "kinetic_energy": "C 43%, Cu 32%, N 18%", "motion": "shifts C₂H₃N groups"}, {"frequency_cm-1": 325, "symmetry": "B1u (∥ c)", "relative_intensity": 0, "raman_active": false, "kinetic_energy": "C 43%, Cu 32%, N 18%", "motion": "shifts C₂H₃N groups"}, {"frequency_cm-1": 326, "symmetry": "Ag", "relative_intensity": null, "raman_active": true, "kinetic_energy": "C 41%, Cu 34%, N 17%", "motion": "shifts C₂H₃N groups"}, {"frequency_cm-1": 328, "symmetry": "B2g", "relative_intensity": null, "raman_active": true, "kinetic_energy": "C 41%, Cu 34%, N 18%", "motion": "shifts C₂H₃N groups"}, {"frequency_cm-1": 372, "symmetry": "Au", "relative_intensity": null, "raman_active": false, "kinetic_energy": "C 48%, N 35%, H 17%", "motion": "bends C₂H₃N groups"}, {"frequency_cm-1": 372, "symmetry": "B2u (∥ b)", "relative_intensity": 3, "raman_active": false, "kinetic_energy": "C 48%, N 35%, H 17%", "motion": "bends C₂H₃N groups"}, {"frequency_cm-1": 376, "symmetry": "B3g", "relative_intensity": null, "raman_active": true, "kinetic_energy": "C 47%, N 35%, H 17%", "motion": "bends C₂H₃N groups"}, {"frequency_cm-1": 376, "symmetry": "B1g", "relative_intensity": null, "raman_active": true, "kinetic_energy": "C 47%, N 35%, H 17%", "motion": "bends C₂H₃N groups"}, {"frequency_cm-1": 386, "symmetry": "B3u (∥ a)", "relative_intensity": 0, "raman_active": false, "kinetic_energy": "C 51%, N 31%, H 18%", "motion": "bends C₂H₃N groups"}, {"frequency_cm-1": 386, "symmetry": "B1u (∥ c)", "relative_intensity": 1, "raman_active": false, "kinetic_energy": "C 51%, N 30%, H 18%", "motion": "bends C₂H₃N groups"}, {"frequency_cm-1": 390, "symmetry": "B2g", "relative_intensity": null, "raman_active": true, "kinetic_energy": "C 49%, N 31%, H 19%", "motion": "bends C₂H₃N groups"}, {"frequency_cm-1": 391, "symmetry": "Ag", "relative_intensity": null, "raman_active": true, "kinetic_energy": "C 49%, N 31%, H 19%", "motion": "bends C₂H₃N groups"}, {"frequency_cm-1": 970, "symmetry": "B3u (∥ a)", "relative_intensity": 17, "raman_active": false, "kinetic_energy": "C 54%, N 32%", "motion": "stretches C–C"}, {"frequency_cm-1": 971, "symmetry": "Ag", "relative_intensity": null, "raman_active": true, "kinetic_energy": "C 54%, N 31%", "motion": "stretches C–C"}, {"frequency_cm-1": 971, "symmetry": "B1u (∥ c)", "relative_intensity": 8, "raman_active": false, "kinetic_energy": "C 54%, N 32%", "motion": "stretches C–C"}, {"frequency_cm-1": 975, "symmetry": "B2g", "relative_intensity": null, "raman_active": true, "kinetic_energy": "C 55%, N 31%", "motion": "stretches C–C"}, {"frequency_cm-1": 1006, "symmetry": "B3g", "relative_intensity": null, "raman_active": true, "kinetic_energy": "H 65%, C 35%", "motion": "bends C₂H₃N groups"}, {"frequency_cm-1": 1006, "symmetry": "Au", "relative_intensity": null, "raman_active": false, "kinetic_energy": "H 64%, C 35%", "motion": "bends C₂H₃N groups"}, {"frequency_cm-1": 1007, "symmetry": "B1g", "relative_intensity": null, "raman_active": true, "kinetic_energy": "H 65%, C 35%", "motion": "bends C₂H₃N groups"}, {"frequency_cm-1": 1007, "symmetry": "B2u (∥ b)", "relative_intensity": 19, "raman_active": false, "kinetic_energy": "H 65%, C 35%", "motion": "bends C₂H₃N groups"}, {"frequency_cm-1": 1021, "symmetry": "B3u (∥ a)", "relative_intensity": 2, "raman_active": false, "kinetic_energy": "H 65%, C 34%", "motion": "bends C₂H₃N groups"}, {"frequency_cm-1": 1023, "symmetry": "B1u (∥ c)", "relative_intensity": 43, "raman_active": false, "kinetic_energy": "H 66%, C 34%", "motion": "bends C₂H₃N groups"}, {"frequency_cm-1": 1024, "symmetry": "Ag", "relative_intensity": null, "raman_active": true, "kinetic_energy": "H 65%, C 34%", "motion": "bends C₂H₃N groups"}, {"frequency_cm-1": 1026, "symmetry": "B2g", "relative_intensity": null, "raman_active": true, "kinetic_energy": "H 66%, C 33%", "motion": "bends C₂H₃N groups"}, {"frequency_cm-1": 1368, "symmetry": "Ag", "relative_intensity": null, "raman_active": true, "kinetic_energy": "H 81%, C 19%", "motion": "bends C₂H₃N groups"}, {"frequency_cm-1": 1372, "symmetry": "B3u (∥ a)", "relative_intensity": 27, "raman_active": false, "kinetic_energy": "H 81%, C 19%", "motion": "bends C₂H₃N groups"}, {"frequency_cm-1": 1375, "symmetry": "B1u (∥ c)", "relative_intensity": 24, "raman_active": false, "kinetic_energy": "H 81%, C 19%", "motion": "bends C₂H₃N groups"}, {"frequency_cm-1": 1379, "symmetry": "B2g", "relative_intensity": null, "raman_active": true, "kinetic_energy": "H 82%, C 18%", "motion": "bends C₂H₃N groups"}, {"frequency_cm-1": 1389, "symmetry": "Au", "relative_intensity": null, "raman_active": false, "kinetic_energy": "H 97%", "motion": "bends C₂H₃N groups"}, {"frequency_cm-1": 1389, "symmetry": "B2u (∥ b)", "relative_intensity": 61, "raman_active": false, "kinetic_energy": "H 97%", "motion": "bends C₂H₃N groups"}, {"frequency_cm-1": 1390, "symmetry": "B3g", "relative_intensity": null, "raman_active": true, "kinetic_energy": "H 97%", "motion": "bends C₂H₃N groups"}, {"frequency_cm-1": 1390, "symmetry": "B1g", "relative_intensity": null, "raman_active": true, "kinetic_energy": "H 97%", "motion": "bends C₂H₃N groups"}, {"frequency_cm-1": 1455, "symmetry": "Ag", "relative_intensity": null, "raman_active": true, "kinetic_energy": "H 96%", "motion": "bends C₂H₃N groups"}, {"frequency_cm-1": 1456, "symmetry": "B3u (∥ a)", "relative_intensity": 0, "raman_active": false, "kinetic_energy": "H 96%", "motion": "bends C₂H₃N groups"}, {"frequency_cm-1": 1459, "symmetry": "B1u (∥ c)", "relative_intensity": 66, "raman_active": false, "kinetic_energy": "H 96%", "motion": "bends C₂H₃N groups"}, {"frequency_cm-1": 1461, "symmetry": "B2g", "relative_intensity": null, "raman_active": true, "kinetic_energy": "H 97%", "motion": "bends C₂H₃N groups"}, {"frequency_cm-1": 2298, "symmetry": "B3u (∥ a)", "relative_intensity": 9, "raman_active": false, "kinetic_energy": "C 61%, N 39%", "motion": "stretches C–N"}, {"frequency_cm-1": 2299, "symmetry": "Ag", "relative_intensity": null, "raman_active": true, "kinetic_energy": "C 61%, N 39%", "motion": "stretches C–N"}, {"frequency_cm-1": 2300, "symmetry": "B1u (∥ c)", "relative_intensity": 0, "raman_active": false, "kinetic_energy": "C 61%, N 39%", "motion": "stretches C–N"}, {"frequency_cm-1": 2300, "symmetry": "B2g", "relative_intensity": null, "raman_active": true, "kinetic_energy": "C 61%, N 39%", "motion": "stretches C–N"}, {"frequency_cm-1": 3034, "symmetry": "B3u (∥ a)", "relative_intensity": 9, "raman_active": false, "kinetic_energy": "H 97%", "motion": "stretches C–H symmetrically"}, {"frequency_cm-1": 3034, "symmetry": "B1u (∥ c)", "relative_intensity": 2, "raman_active": false, "kinetic_energy": "H 97%", "motion": "stretches C–H symmetrically"}, {"frequency_cm-1": 3034, "symmetry": "Ag", "relative_intensity": null, "raman_active": true, "kinetic_energy": "H 97%", "motion": "stretches C–H symmetrically"}, {"frequency_cm-1": 3034, "symmetry": "B2g", "relative_intensity": null, "raman_active": true, "kinetic_energy": "H 97%", "motion": "stretches C–H symmetrically"}, {"frequency_cm-1": 3116, "symmetry": "Ag", "relative_intensity": null, "raman_active": true, "kinetic_energy": "H 91%", "motion": "stretches C–H antisymmetrically"}, {"frequency_cm-1": 3116, "symmetry": "B3u (∥ a)", "relative_intensity": 5, "raman_active": false, "kinetic_energy": "H 91%", "motion": "stretches C–H antisymmetrically"}, {"frequency_cm-1": 3116, "symmetry": "B2g", "relative_intensity": null, "raman_active": true, "kinetic_energy": "H 91%", "motion": "stretches C–H antisymmetrically"}, {"frequency_cm-1": 3116, "symmetry": "B1u (∥ c)", "relative_intensity": 9, "raman_active": false, "kinetic_energy": "H 91%", "motion": "stretches C–H antisymmetrically"}, {"frequency_cm-1": 3123, "symmetry": "B1g", "relative_intensity": null, "raman_active": true, "kinetic_energy": "H 91%", "motion": "stretches C–H antisymmetrically"}, {"frequency_cm-1": 3123, "symmetry": "B2u (∥ b)", "relative_intensity": 5, "raman_active": false, "kinetic_energy": "H 91%", "motion": "stretches C–H antisymmetrically"}, {"frequency_cm-1": 3123, "symmetry": "B3g", "relative_intensity": null, "raman_active": true, "kinetic_energy": "H 91%", "motion": "stretches C–H antisymmetrically"}, {"frequency_cm-1": 3123, "symmetry": "Au", "relative_intensity": null, "raman_active": false, "kinetic_energy": "H 91%", "motion": "stretches C–H antisymmetrically"}]}}, "ground_state": {"method": "r²SCAN+rVV10", "program": "dft", "energy_above_hull_meV_per_atom": 254, "magnetic_order": "none"}, "notes_on_the_results": {"notes": ["No line or strength counts as a value, since the structure is unstable.", "The Born charges, as means over directions and each element's atoms, are 0.73 for Cu, 0.00 for C, −0.09 for N, 0.13 for H and −1.02 for Cl. A line's dipole needn't follow from the mean Born charges, since their principal values run from 0.17 to 1.22 for Cu, from −0.32 to 0.22 for C and from −0.49 to 0.70 for N.", "An imaginary frequency means that in r²SCAN+rVV10 the crystal would distort along that vibration. Moving the atoms along the vibration at 160i cm⁻¹ would lower the space group to Pna2_1.", "The remaining notes are on the crystal's structure and ground state.", "Its volume ends 8% smaller than in the measured structure from which it began. The calculation leaves out thermal and zero-point expansion."]}, "run_times": {"this_property": ["r²SCAN+rVV10 finite-difference Γ-point phonons with their ground state (32 atoms, 24 k-points): 3.2 min on 16 vCPUs (Intel Xeon).", "r²SCAN DFPT permittivity and Born charges with their ground state (32 atoms, 24 k-points, further k-points of its own for the field's response): 34 s on 16 vCPUs (Intel Xeon).", "Together these used 60 vCPU-minutes."]}}